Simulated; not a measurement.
{"formula": "CaSc2O4", "space_group": "Cmcm", "property": "large polarons", "method": {"name": "r²SCAN, by Fröhlich's model and Feynman's solution of it, from the band masses, the Born charges and the vibrations at Γ", "program": "dft", "known_error": "In our tests on six simple semiconductors and halides, the electrons' coupling lay within 20% of the value that follows from measurements in five (listed by Devreese, arXiv:cond-mat/0004497) and was half of it in CuCl (whose measured phonon we took from memory), and holes, edges of d or f bands and compounds of Pb, Bi or Po weren't tested."}, "notes": ["Masses are in electron masses, at the polar phonons' energy from each band edge, and α is the Fröhlich coupling. The model leaves out short-range forces, which can trap a carrier whatever its α.", "Here k is in the reciprocal vectors of the cell that is given.", "The remaining notes are on the crystal's structure and ground state.", "The gap in r²SCAN is typically 20 to 30% too narrow, by our tests."], "values": {"electron_frohlich_coupling": 2.49, "electron_polaron_binding_meV": 198, "electron_polaron_mass_m_e": 1.6, "hole_frohlich_coupling": 4.09, "hole_polaron_binding_meV": 342, "hole_polaron_mass_m_e": null, "mean_longitudinal_polar_phonon_meV": 77}, "structure": {"cell": {"a": 3.111, "b": 10.277, "c": 10.363}, "sites": [["Ca", "4c", 0, 0.1121, 0.25], ["Sc", "8f", 0, 0.3663, 0.0724], ["O", "4a", 0, 0, 0], ["O", "4c", 0, 0.4505, 0.25], ["O", "8f", 0, 0.2657, 0.61]], "relaxed_in": "r²SCAN", "starting_structure": "a calculated one from the Alexandria database"}, "ground_state": {"method": "r²SCAN", "program": "dft", "energy_above_hull_meV_per_atom": 16, "magnetic_order": "none"}, "notes_on_the_results": {"notes": ["ε∞ is 4.21 and ε₀ is 20.4, and 1/ε∞ − 1/ε₀, as a mean over directions, is 0.188. The longitudinal polar modes that screen most lie between 73 and 87 meV.", "Electrons, at the zone-boundary point k = (0, 1, 0): the conductivity mass is 0.91, and α uses ⟨√m⟩² = 0.95. Summed over the polar modes, α is 2.49, and with a mean phonon of 77 meV the length √(ħ/2mω) is 7.2 Å. The polaron is bound by 198 meV, and its mass is 1.6. By direction and band, the masses run from about 0.56 to 1.9 or more, so one mass stands for them only roughly.", "Holes, at Γ: the conductivity mass is 2.1, and α uses ⟨√m⟩² = 2.7. Summed over the polar modes, α is 4.09, and with a mean phonon of 79 meV the length √(ħ/2mω) is 4.2 Å. The polaron is bound by 342 meV, and its mass is 9.7. With the band's anisotropy, the coupling adds to the polaron's mass, to first order, as α = 6.52 would in a round band. By direction and band, the masses run from about 0.52 to 9.4 or more, so one mass stands for them only roughly. The polaron's mass counts as no value, since at so strong a coupling it rises steeply with any error in α, and the carrier may trap itself. Many carriers would lie further from the edge than the band was followed, so the conductivity mass and the polaron's mass are rough.", "Each band within 0.12 eV of an edge is calculated out to 0.4 Å⁻¹ from it, and interpolated smoothly between the calculated directions. The conductivity mass is from the carriers' mean squared speed in those bands, by Boltzmann's weights. Their kT is set to two fifths of the phonons' energy, so that a parabolic band's current would be carried at that energy.", "For the coupling and the range of masses, a band is taken as a parabola in each direction, which understates α and the polaron's mass where it flattens further out. Where it doesn't reach the phonons' energy, the parabola is fitted where it comes nearest to that, and is rough. In the coupling, a split-off band counts by its Boltzmann factor at 300 K, or is left out if it's over 0.04 eV away and flat in some direction. A polaron's mass is the conductivity mass times the factor that Feynman's whole solution gives for the ellipsoid that best fits its band.", "The remaining notes are on the crystal's structure and ground state.", "The crystal lies 16 meV per atom above another structure of this formula, a measured one (COD 1528585) in space group Pnma."]}, "run_times": {"this_property": ["r²SCAN DFPT Γ-point phonons, permittivity and Born charges with their ground state (14 atoms, 80 k-points, further k-points of its own for the field's response): 26 s on 16 vCPUs (AMD EPYC).", "r²SCAN single point with band energies, 2 runs (14 atoms, 80 k-points, bands at 56 k-points): 15 to 16 s each on 4 vCPUs (AMD EPYC).", "Together these used 9.0 vCPU-minutes."]}}